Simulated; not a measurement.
{"formula": "TlF5", "space_group": "Cm", "property": "band gap", "method": {"name": "HSE06, without phonons or spin–orbit coupling, but for the values that name the coupling", "program": "dft"}, "notes": ["The change that spin–orbit coupling makes to the gap is from HSE06 made self-consistent with it."], "structure": {"cell": {"a": 7.962, "b": 3.218, "c": 6.996, "beta": 113.9}, "sites": [["Tl", "2a", 0, 0, 0], ["F", "2a", 0.025, 0, 0.5801], ["F", "2a", 0.3518, 0, 0.7888], ["F", "2a", 0.5102, 0, 0.2173], ["F", "2a", 0.7027, 0, -0.0015], ["F", "2a", 0.8354, 0, 0.4502]], "relaxed_in": "r²SCAN+rVV10", "starting_structure": "a calculated one from the Alexandria database"}, "values": {"band_gap_eV": 4.62, "gap_type": "direct", "valence_top_at": "Γ", "conduction_bottom_at": "Γ", "least_direct_gap_eV": 4.62, "band_gap_with_spin_orbit_eV": 4.61, "least_direct_gap_with_spin_orbit_eV": 4.61}, "ground_state": {"method": "r²SCAN+rVV10", "program": "dft", "energy_above_hull_meV_per_atom": 87, "band_gap_eV": 3.08, "band_gap_with_spin_orbit_eV": 3.09, "magnetic_order": "none"}, "notes_on_the_results": {"on_the_method": {"known_error": "In our tests on ten ionic halides to which it gave 4 to 6 eV, HSE06 was 1.1 to 2.6 eV narrower than the measured band gap."}}, "run_times": {"this_property": ["HSE06 single point with band energies, 2 runs (6 atoms): 10 s (50 k-points, bands at 2 k-points) and 24 s (81 k-points, bands at 7 k-points) on 16 vCPUs (Intel Xeon).", "HSE06+SOC single point with band energies (6 atoms, 50 k-points, bands at 2 k-points): 36 s on 16 vCPUs (Intel Xeon).", "Together these used 19 vCPU-minutes."]}}